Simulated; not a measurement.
{"material": "amorphous SiO₂/largely crystalline HfO₂ with an oxide layer of 75% Y and 25% Rb", "family": "dipole layers between amorphous silica and largely crystalline hafnia", "design": {"dopant": "Y", "codopant": "Rb", "share": 25}, "added_cations_1e14_per_cm2": {"Rb": 1.81, "Y": 5.44}, "method": "Learned potentials made this structure. NEP89 quenched the two films, and PET-MAD relaxed them, and then, with every mass set to 25 u, melted the middle of the stack at 5000 K, held it at 3200 K for 4.5 ps, cooled it to 1400 K in 9 ps and then to 100 K, and relaxed it. r²SCAN at 500 eV (PAW, Γ point, dipole correction) then relaxed it for up to 12 steps, towards 0.12 eV/Å. Atoms tagged 0 stayed where the potentials put them, and those tagged 2 moved as one body. The undoped stacks' and crystalline oxides' values were calculated beforehand in the DFT code, with the same PAW files. A threshold shift is the vacuum step of a blank, which is the same stack with a layer of HfO₂, less this stack's.", "check_against_measurements": "This method missed its check: for six elements, differences between mean shifts were 0.32 V off, where 0.25 was allowed and predicting no change gives 0.44. That supports a large change's direction, and not its size. The other quantities are unchecked. No measured shift was compared for Rb. Measured with Y alone, in other stacks: −0.14 V for 0.1 nm of its oxide, and −0.22 V for 0.7 nm (Zheng et al., IEEE Transactions on Electron Devices, 2022).", "limits": "There is no silicon channel, gate metal or fixed charge, and the layer was put at the interface by hand. The potentials have no explicit long-range electrostatics. PET-MAD's energies favour large dipoles more than r²SCAN's do, so it probably exaggerates differences between layers. The slab's free faces can set its gap. The melt's height is fixed by an assumed volume for each oxide, which the added thickness mostly repeats.", "note": "This is one small glass. Its step scatters from glass to glass by 0.6 to 1.2 V, depending on the layer, so only the mean of many is a prediction. A state's shares are as the DFT code divides it among the atoms, and another division would give other shares.", "zero_of_the_shifts": "The blank only adds HfO₂ to HfO₂, which should shift nothing, yet its vacuum step lies 0.26 ± 0.05 V from that of the stack with no layer, for an unknown cause. So the zero of these shifts is unsure by about that much, and those from the blank were mostly more negative than the measured ones.", "threshold_shift_of_all_cells_V": {"mean": -1.014, "standard_error": 0.09, "cells": 125, "mean_from_the_stack_with_no_layer": -0.749}, "r2SCAN": {"vacuum_step_hafnia_less_silica_eV": -1.269, "slab_gap_eV": 3.249, "highest_filled_state_shares": {"Si": 0.0, "O": 0.94, "Hf": 0.06, "Y": 0.0, "Rb": 0.0}, "lowest_empty_state_shares": {"Si": 0.0, "O": 0.39, "Hf": 0.61, "Y": 0.0, "Rb": 0.0}, "threshold_shift_V": 0.109, "largest_force_left_eV_per_angstrom": 0.115, "dopants": {"Rb": {"effective_coordination_number": 8.28, "oxygen_bond_angstrom": 3.137, "share_of_its_oxygens_on_Si": 0.89, "share_of_its_oxygens_on_Hf": 0.22}, "Y": {"effective_coordination_number": 5.31, "oxygen_bond_angstrom": 2.252, "share_of_its_oxygens_on_Si": 0.37, "share_of_its_oxygens_on_Hf": 0.67}}, "Si_O_Si_bridges": 42, "oxygens_on_one_Si": 12, "O_O_bonds": 0}, "structure_from_the_learned_potentials": {"cell_angstrom": [10.5, 10.5, 30.0], "elements": "Si Si O O Si O Si O Si Si O O O O O O Si O O Si O O Si O O O O O Si O O O O Si O O Si Si O O Si O Si Si O O Si Si O O O O O O Si O O O O O O O Si O O Si O Si Si O O Si O O O O O O Hf O Hf O O O Hf O O O O O O O Hf O O Hf O O O Hf O Hf Hf Hf Hf O Hf O Hf Hf O Hf O O O O O Hf O O Hf Hf O O Hf Hf O O O O O O O O O Hf Hf O O O Hf O Hf Hf O Y Y Y O Y O Rb O O Rb O Y O O O O Y", "tags": "010100001110000111011110010011111110011000011100010101100011100111101110222111122111211111221222111121221221211221212112212121111211122211211112111111111111111111", "positions_angstrom": [[4.026, 0.804, 6.344], [9.265, 3.911, 10.916], [7.85, 9.579, 5.498], [5.074, 7.66, 12.425], [6.425, 9.243, 6.256], [7.815, 1.216, 8.712], [9.622, 6.257, 6.173], [5.628, 2.714, 8.991], [5.767, 6.644, 13.542], [2.946, 2.371, 11.118], [1.889, 5.335, 15.671], [0.784, 2.546, 5.653], [5.471, 4.987, 5.704], [0.204, 5.222, 5.473], [9.85, 6.064, 7.792], [5.317, 7.622, 9.66], [7.018, 2.213, 9.711], [4.872, 9.796, 10.946], [6.724, 6.075, 7.765], [6.326, 6.396, 9.312], [10.465, 4.323, 9.877], [3.49, 3.709, 10.356], [1.78, 3.719, 15.606], [9.876, 7.841, 5.826], [8.093, 5.905, 5.664], [6.642, 1.372, 11.044], [2.8, 4.302, 5.592], [1.184, 4.244, 7.666], [8.106, 6.466, 11.713], [4.201, 1.614, 11.793], [1.493, 6.522, 9.156], [2.193, 1.549, 9.913], [5.933, 0.181, 13.265], [4.668, 3.983, 9.282], [5.545, 5.136, 9.953], [3.598, 0.368, 7.877], [8.024, 10.09, 8.621], [1.641, 8.039, 9.865], [6.919, 5.893, 12.65], [4.524, 2.376, 6.188], [1.084, 0.961, 5.956], [5.212, 10.276, 5.872], [9.383, 9.387, 6.068], [9.476, 9.0, 11.214], [9.468, 2.724, 11.935], [3.934, 6.991, 20.037], [1.238, 4.073, 6.054], [2.177, 0.593, 8.666], [4.113, 4.438, 7.845], [6.583, 7.371, 14.776], [6.049, 7.687, 5.857], [2.956, 7.848, 10.864], [2.629, 0.649, 5.476], [8.39, 9.47, 10.066], [5.439, 0.559, 11.799], [6.734, 9.429, 7.858], [9.28, 9.691, 7.673], [1.032, 0.646, 7.544], [7.93, 3.521, 10.037], [1.895, 2.665, 12.247], [1.904, 9.487, 9.181], [10.432, 10.447, 5.375], [4.257, 4.004, 6.288], [8.659, 7.918, 12.165], [7.684, 6.595, 10.149], [4.558, 8.213, 10.978], [10.083, 10.212, 12.014], [0.467, 5.274, 8.686], [3.373, 1.623, 16.396], [9.207, 5.293, 11.796], [7.782, 8.33, 18.935], [6.55, 6.152, 6.171], [5.33, 9.916, 23.813], [7.796, 8.497, 22.471], [2.78, 10.04, 23.926], [1.958, 0.805, 16.285], [0.855, 5.212, 18.491], [0.108, 4.761, 21.827], [10.439, 1.192, 19.791], [10.303, 10.067, 23.97], [9.632, 1.493, 23.617], [9.043, 6.414, 20.551], [10.484, 8.521, 21.935], [10.009, 0.345, 14.994], [9.399, 4.83, 23.484], [9.054, 10.275, 20.133], [7.814, 9.494, 16.556], [6.23, 3.616, 19.447], [9.87, 0.459, 17.769], [1.053, 7.032, 20.309], [2.891, 6.697, 23.854], [7.82, 4.645, 22.3], [7.817, 10.376, 18.466], [0.395, 3.156, 23.763], [8.264, 6.523, 23.944], [6.551, 10.101, 22.244], [4.517, 0.554, 16.016], [5.574, 7.434, 17.711], [5.258, 4.965, 21.916], [2.492, 8.257, 19.587], [5.359, 1.441, 22.008], [4.958, 5.097, 19.912], [4.035, 8.379, 23.365], [1.725, 3.152, 22.238], [9.896, 9.226, 16.257], [2.548, 8.406, 21.951], [1.436, 10.103, 22.32], [8.607, 5.146, 18.218], [4.087, 1.193, 23.617], [10.268, 1.862, 16.253], [3.809, 4.997, 18.153], [9.457, 8.172, 23.522], [0.204, 6.583, 23.826], [5.242, 8.538, 21.706], [2.625, 4.944, 22.01], [9.166, 2.768, 19.301], [5.612, 1.883, 24.625], [2.444, 3.709, 18.715], [0.031, 1.298, 21.879], [8.482, 3.103, 24.326], [6.761, 6.471, 22.427], [9.877, 4.727, 19.766], [7.87, 1.013, 22.896], [1.101, 2.95, 20.129], [4.154, 5.08, 23.519], [0.83, 6.679, 16.93], [1.206, 3.168, 17.073], [6.377, 10.222, 20.079], [3.265, 3.019, 15.493], [3.311, 3.157, 23.688], [1.331, 10.094, 20.178], [6.407, 4.84, 16.714], [3.717, 3.396, 20.25], [5.383, 6.909, 23.801], [2.565, 1.288, 22.096], [1.518, 6.607, 22.256], [5.622, 8.231, 19.566], [0.024, 8.307, 18.184], [5.843, 4.436, 24.305], [3.965, 9.503, 18.915], [7.46, 3.515, 17.796], [2.533, 7.428, 17.721], [9.652, 8.162, 20.001], [6.672, 2.95, 23.386], [0.643, 3.022, 14.689], [0.245, 1.467, 12.958], [7.551, 6.773, 17.025], [5.082, 1.662, 19.633], [1.16, 8.433, 15.767], [5.948, 9.518, 15.057], [4.72, 5.592, 14.138], [6.507, 3.221, 13.967], [8.562, 2.735, 16.275], [3.552, 2.09, 17.965], [2.044, 5.576, 12.477], [6.423, 6.516, 20.368], [3.003, 9.324, 16.618], [9.509, 7.188, 16.104], [4.208, 8.267, 15.361], [6.722, 1.47, 18.065], [0.214, 8.096, 10.63], [4.405, 6.157, 16.27]]}, "structure_after_r2SCAN": {"cell_angstrom": [10.5, 10.5, 30.0], "elements": "Si Si O O Si O Si O Si Si O O O O O O Si O O Si O O Si O O O O O Si O O O O Si O O Si Si O O Si O Si Si O O Si Si O O O O O O Si O O O O O O O Si O O Si O Si Si O O Si O O O O O O Hf O Hf O O O Hf O O O O O O O Hf O O Hf O O O Hf O Hf Hf Hf Hf O Hf O Hf Hf O Hf O O O O O Hf O O Hf Hf O O Hf Hf O O O O O O O O O Hf Hf O O O Hf O Hf Hf O Y Y Y O Y O Rb O O Rb O Y O O O O Y", "tags": "010100001110000111011110010011111110011000011100010101100011100111101110222111122111211111221222111121221221211221212112212121111211122211211112111111111111111111", "positions_angstrom": [[4.026, 0.804, 6.344], [9.185, 3.93, 10.865], [7.85, 9.579, 5.498], [5.068, 7.863, 12.209], [6.425, 9.243, 6.256], [7.815, 1.216, 8.712], [9.622, 6.257, 6.173], [5.628, 2.714, 8.991], [5.487, 6.886, 13.44], [2.845, 2.415, 11.098], [1.071, 5.856, 15.375], [0.784, 2.546, 5.653], [5.471, 4.987, 5.704], [0.204, 5.222, 5.473], [9.85, 6.064, 7.792], [5.214, 7.647, 9.487], [7.026, 2.236, 9.678], [4.818, 9.919, 10.702], [6.724, 6.075, 7.765], [6.255, 6.413, 9.289], [10.441, 4.435, 9.938], [3.419, 3.73, 10.315], [0.966, 4.236, 15.324], [9.876, 7.841, 5.826], [8.093, 5.905, 5.664], [6.626, 1.435, 11.027], [2.8, 4.302, 5.592], [1.184, 4.244, 7.666], [7.97, 6.495, 11.786], [4.14, 1.689, 11.718], [1.489, 6.531, 9.125], [2.132, 1.558, 9.904], [5.743, 0.236, 13.144], [4.646, 3.974, 9.282], [5.484, 5.157, 9.96], [3.598, 0.368, 7.877], [8.024, 10.09, 8.621], [1.595, 8.055, 9.814], [6.786, 6.088, 12.829], [4.524, 2.376, 6.188], [1.084, 0.961, 5.956], [5.212, 10.276, 5.872], [9.383, 9.387, 6.068], [9.461, 8.991, 11.228], [9.439, 2.632, 11.705], [3.039, 7.618, 19.725], [1.238, 4.073, 6.054], [2.177, 0.593, 8.666], [4.113, 4.438, 7.845], [5.944, 7.74, 14.76], [6.049, 7.687, 5.857], [2.918, 7.909, 10.789], [2.629, 0.649, 5.476], [8.383, 9.489, 10.08], [5.361, 0.625, 11.654], [6.734, 9.429, 7.858], [9.28, 9.691, 7.673], [1.032, 0.646, 7.544], [7.896, 3.587, 9.916], [1.82, 2.692, 12.258], [1.865, 9.501, 9.146], [10.432, 10.447, 5.375], [4.257, 4.004, 6.288], [8.662, 7.902, 12.18], [7.532, 6.66, 10.23], [4.496, 8.332, 10.777], [10.096, 10.17, 12.066], [0.467, 5.274, 8.686], [2.596, 2.151, 16.07], [8.965, 5.222, 11.842], [6.92, 8.956, 18.736], [6.55, 6.152, 6.171], [4.422, 10.548, 23.533], [6.887, 9.129, 22.19], [1.872, 10.672, 23.646], [1.21, 1.328, 15.779], [0.038, 5.796, 18.176], [-0.782, 5.384, 21.566], [9.58, 1.832, 19.509], [9.395, 10.699, 23.689], [8.723, 2.125, 23.336], [8.176, 7.038, 20.304], [9.598, 9.131, 21.668], [9.169, 0.883, 14.756], [8.49, 5.462, 23.203], [8.191, 10.92, 19.87], [7.036, 10.048, 16.376], [5.347, 4.196, 19.229], [9.045, 1.15, 17.507], [0.166, 7.625, 20.016], [1.983, 7.329, 23.574], [6.911, 5.277, 22.019], [6.974, 10.994, 18.227], [-0.513, 3.788, 23.483], [7.356, 7.155, 23.664], [5.643, 10.733, 21.963], [3.774, 1.099, 15.711], [4.724, 8.179, 17.37], [4.35, 5.61, 21.632], [1.585, 8.882, 19.272], [4.451, 2.073, 21.727], [4.073, 5.7, 19.621], [3.126, 9.011, 23.084], [0.816, 3.784, 21.957], [9.104, 9.782, 16.045], [1.639, 9.038, 21.67], [0.528, 10.735, 22.04], [7.808, 5.734, 17.996], [3.178, 1.825, 23.337], [9.344, 2.478, 15.901], [2.955, 5.584, 17.842], [8.548, 8.804, 23.241], [-0.704, 7.215, 23.545], [4.34, 9.154, 21.429], [1.717, 5.576, 21.73], [8.264, 3.417, 19.118], [4.704, 2.515, 24.345], [1.593, 4.287, 18.387], [-0.868, 1.952, 21.603], [7.574, 3.735, 24.045], [5.852, 7.103, 22.147], [9.076, 5.354, 19.512], [6.962, 1.645, 22.615], [0.226, 3.6, 19.832], [3.246, 5.712, 23.238], [0.036, 7.215, 16.608], [0.345, 3.686, 16.773], [5.485, 10.842, 19.808], [2.486, 3.601, 15.247], [2.402, 3.789, 23.408], [0.435, 10.728, 19.912], [5.556, 5.466, 16.648], [2.82, 4.01, 19.954], [4.475, 7.541, 23.521], [1.656, 1.92, 21.816], [0.61, 7.239, 21.976], [4.715, 8.868, 19.278], [-0.791, 8.951, 17.941], [4.934, 5.068, 24.025], [3.067, 10.129, 18.633], [6.638, 4.103, 17.637], [1.674, 8.035, 17.433], [8.785, 8.782, 19.749], [5.764, 3.582, 23.105], [-0.108, 3.521, 14.359], [0.099, 1.507, 12.967], [6.765, 7.374, 16.921], [4.19, 2.254, 19.357], [0.337, 9.001, 15.479], [5.228, 9.874, 14.963], [4.295, 5.918, 13.902], [5.706, 3.403, 13.818], [7.659, 3.349, 16.017], [2.672, 2.611, 17.657], [1.809, 5.644, 12.247], [5.521, 7.128, 20.046], [2.227, 9.828, 16.252], [8.705, 7.74, 15.92], [3.397, 8.704, 14.993], [5.874, 2.078, 17.822], [0.179, 8.091, 10.595], [3.71, 6.661, 15.954]]}, "run_times": ["melt and quench of 2 cells with the learned potential PET-MAD, 64 runs (162 atoms): 2,376 to 4,956 s each on 4 vCPUs (AMD EPYC, Intel Xeon).", "r²SCAN relaxation, 126 runs (162 atoms): 130 to 880 s each on 16 vCPUs (AMD EPYC, Intel Xeon).", "HSE06 single point, 4 runs (162 atoms): 788 to 1,684 s each on 16 vCPUs (Intel Xeon)."]}